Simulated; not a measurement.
{"formula": "Y6RuIn3", "space_group": "P2_1/m", "property": "orbital make-up of the electronic states", "method": {"name": "r²SCAN, with Löwdin's projections of the states", "program": "our DFT code", "known_error": "In our tests on 61 crystals, our DFT code and VASP agreed within 0.05 eV on a centre and 1 point on a share nine times in ten, but another choice of orbitals often changes a share by 10 to 60% of itself, and typically moves a centre by 0.1 eV, or by 0.3 for an early metal's d and 0.7 for a metal's p."}, "notes": ["Our DFT code projects the states on free atoms' orbitals, made orthogonal by Löwdin's method, and our own script averages over energy, so counts and shares are approximate.", "A shell's centre is the mean energy of the middle 80% of its filled states, over all its element's atoms, and its marks are the means around their 10% and 90% points. Its count includes its share of the bonds, so a formally empty shell has one too.", "Energies are from the Fermi level, and states are counted down to −12 eV, or −17 for Y 4d, In 5s and In 5p. A shell may have gaps between its marks, so its centre is a mean and needn't be a level. Weight in a distant band can pull a mark far out, and the centre too.", "Densities of states are of both spins, and are converged to about 5%, except beside narrow peaks and in dips. Those at the Fermi level are averaged over about 0.1 eV, so beside a steep edge they take in its tail.", "The rest of the states lies in shells that aren't named, such as most elements' outer s, or in no orbital, as between the atoms. Most metals' empty p shells aren't projected on, so their neighbours' counts and shares take in part of that weight.", "The d shell of Y is wide enough to take in part of the neighbours' states, so its weight in the filled states and at the Fermi level can be too high.", "These states are calculated without spin–orbit coupling, which would split In 5p."], "caution": "The crystal's structure or ground state is in some doubt; see the notes after the results.", "structure": {"cell": {"a": 9.192, "b": 5.31, "c": 11.37, "beta": 108.02}, "sites": [["Y", "2e", 0.0402, 0.25, 0.4152], ["Y", "2e", 0.2809, 0.25, 0.0006], ["Y", "2e", 0.3744, 0.25, 0.342], ["Y", "2e", 0.3937, 0.25, 0.6491], ["Y", "2e", 0.6495, 0.25, 0.1699], ["Y", "2e", 0.8113, 0.25, 0.8355], ["Ru", "2e", 0.5392, 0.25, 0.9064], ["In", "2e", 0.0925, 0.25, 0.7166], ["In", "2e", 0.7238, 0.25, 0.5252], ["In", "2e", 0.9899, 0.25, 0.1213]], "relaxed_in": "r²SCAN", "starting_structure": "a calculated one from the Alexandria database"}, "values": {"filled_shells": {"Y 4d": {"electrons_per_atom": 2.0, "centre_eV": -1.63, "lower_mark_eV": -4.2, "upper_mark_eV": -0.3}, "Ru 4d": {"electrons_per_atom": 7.4, "centre_eV": -1.94, "lower_mark_eV": -2.7, "upper_mark_eV": -1.3}, "In 5s": {"electrons_per_atom": 1.2, "centre_eV": -5.8, "lower_mark_eV": -7.2, "upper_mark_eV": -3.3}, "In 5p": {"electrons_per_atom": 2.3, "centre_eV": -1.96, "lower_mark_eV": -4.5, "upper_mark_eV": -0.6}}, "states_at_the_fermi_level_per_eV_per_atom": 0.52, "mean_states_per_eV_per_atom_in_ranges_from_the_fermi_level": {"−1.5 to 0 eV": 0.73, "−0.3 to 0 eV": 0.6, "0 to 0.3 eV": 0.6, "0 to 1.5 eV": 0.87}, "shares_at_the_fermi_level_percent": {"Y 4d": 70, "In 5p": 15, "Ru 4d": 5, "In 5s": 2, "the rest": 8}, "states_at_the_fermi_level_per_eV_per_atom_of_its_element": {"Y 4d": 0.61, "Ru 4d": 0.24, "In 5s": 0.03, "In 5p": 0.26}}, "ground_state": {"method": "r²SCAN", "program": "our DFT code", "energy_above_hull_meV_per_atom": 73, "magnetic_order": "antiferromagnetic", "kind_of_order_is_decided_in_this_method": false}, "notes_on_the_results": {"notes": ["Within 1.5 eV of the Fermi level the density of states, per eV and atom and averaged over about 0.1 eV, is highest (1.23) at the lower end of that range. Within 1.5 eV of the Fermi level it is lowest (0.50) at −0.05 eV.", "The remaining notes are on the crystal's structure and ground state.", "The magnetic order is undecided, since the lowest states are too close to rank with confidence. DFT often gives a metal weak moments that the real one lacks, so this one's may not be real."]}, "run_times": {"this_property": ["Our DFT code, r²SCAN single point with density of states (40 atoms, 84 k-points, 273-point k-mesh for the density of states, spin-polarised): 28 min on 16 vCPUs (Intel Xeon)."]}}